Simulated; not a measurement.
{"formula": "CdMnCl4", "space_group": "R-3m", "property": "magnetic ground state among collinear orders", "method": {"name": "r²SCAN+U+rVV10 (U = 1.7 eV on Mn)", "program": "dft", "known_error": "On oxides and halides with a U in our tests, it told rightly whether a magnet has a net moment or is an antiferromagnet in 158 of 184, missed measured ordered moments by 0.3 μB on average, and gave an order to 10 of 11 that really have none. Its competing phases and elements may have used any of our builds. Put on one zero, their energies agreed within 0.13 meV per atom in nine of ten, but about one magnetic run in fifty ended in another state."}, "notes": ["The moments are spins alone, and a site's is that within a sphere whose radius is about 0.4 of its atom's shortest bond.", "A label such as Cl1 counts that element's sites, in the structure's order.", "In our tests on five chlorides and bromides, the gap in r²SCAN with a U was up to 1.5 eV too narrow."], "caution": "Some of these results are doubtful; see the notes after them.", "values": {"magnetic_order": "ferromagnetic", "kind_of_order_is_decided_in_this_method": false, "net_moment_μB_per_formula_unit": 5.0, "magnetisation_T": 0.41, "site_moments_μB": {"Mn": 4.52, "Cl1": 0.07}, "list_of_orders": [{"order": "spins opposed in none of the Mn–Mn pairs at 3.76 Å and all at 11.85 Å", "energy_meV_per_magnetic_atom": 0.0}, {"order": "spins opposed in none of the Mn–Mn pairs at 3.76 Å and half at 11.85 Å", "energy_meV_per_magnetic_atom": 0.0}, {"order": "parallel spins", "energy_meV_per_magnetic_atom": 0}, {"order": "spins opposed in 1/3 of the Mn–Mn pairs at 3.76 Å and 1/6 at 11.85 Å", "energy_meV_per_magnetic_atom": 1.5}]}, "structure": {"cell": {"a": 3.76, "c": 34.96}, "sites": [["Cd", "3a", 0, 0, 0], ["Mn", "3b", 0, 0, 0.5], ["Cl", "6c", 0, 0, 0.2055], ["Cl", "6c", 0, 0, 0.3755]], "relaxed_in": "r²SCAN+U+rVV10 (U = 1.7 eV on Mn)", "starting_structure": "a calculated one, made by putting other elements into a structure from the Materials Project or the Crystallography Open Database and relaxing it with the learned potential PET-OMat"}, "ground_state": {"method": "r²SCAN+U+rVV10", "program": "dft", "energy_above_hull_meV_per_atom": 4}, "notes_on_the_results": {"notes": ["By their coarse meshes of k-points, the list's energies can be several meV off.", "The magnetic order is undecided, since the lowest states are too close to rank with confidence. One of them has opposed spins and no net moment, and the values are for another.", "This is the lowest state found from ten collinear starts. The list's distances and energies, per Mn, are from rougher runs with fewer k-points, on the structure relaxed from parallel spins. With the full k-points, and relaxed only where that promised a gain, the best other state lies within 0.1 meV per Mn of it. The gap depends on the order: in r²SCAN+U+rVV10 and on the same k-points, another state, with opposed spins and no net moment, has a gap that is 0.05 eV wider. In the rougher runs, an opposed order at +1.5 meV per Mn has a gap in r²SCAN+U+rVV10 that is 0.13 eV wider than parallel spins'. The list leaves out further states, from +3.7 up."]}}